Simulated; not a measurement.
{"formula": "V3WIr4", "space_group": "Cmmm", "property": "Mössbauer parameters", "of": {"nucleus": "193Ir"}, "method": {"name": "r²SCAN", "program": "dft", "known_error": "These runs use the DFT code's usual PAW data, as the ground state did."}, "notes": ["The hyperfine field rests on the calculated magnetic order, leaves out its orbital and dipolar parts, which can be as large, and isn't given as a value. It has hardly been tested at this nucleus, and may be several times off.", "Spin–orbit coupling is left out, which can move the gradients at and beside W and Ir. In our tests it moved some heavy elements' by next to nothing, and Bi's in Bi₂Se₃ by over half.", "The gradients are those of the magnetic state, whose order, uneven filling of the orbitals or slight distortion can give a site a gradient or an asymmetry that the structure's symmetry forbids."], "caution": "The crystal's structure or ground state is in some doubt; see the notes after the results.", "structure": {"cell": {"a": 7.397, "b": 7.781, "c": 3.89}, "sites": [["V", "2a", 0, 0, 0], ["V", "4j", 0, 0.2637, 0.5], ["W", "2b", 0.5, 0, 0], ["Ir", "4e", 0.25, 0.25, 0], ["Ir", "4h", 0.2354, 0, 0.5]], "relaxed_in": "r²SCAN", "starting_structure": "a calculated one, made by putting other elements into a structure from the Materials Project or the Crystallography Open Database and relaxing it with the learned potential PET-OMat"}, "values": {"sites": {"Ir1": {"isomer_shift_mm_per_s": 1.2, "quadrupole_splitting_mm_per_s": 1.18, "Vzz_1e21_V_per_m2": 7.3, "asymmetry": 0.53, "Vzz_axis": "at 30° to its shortest bond (to V)", "contact_hyperfine_field_T": null}, "Ir2": {"isomer_shift_mm_per_s": 1.17, "quadrupole_splitting_mm_per_s": 1.39, "Vzz_1e21_V_per_m2": 8.86, "asymmetry": 0.3, "Vzz_axis": "along a", "contact_hyperfine_field_T": null}}, "mean_isomer_shift_mm_per_s": 1.18}, "ground_state": {"method": "r²SCAN", "program": "dft", "energy_above_hull_meV_per_atom": 41, "magnetic_order": "ferromagnetic", "kind_of_order_is_decided_in_this_method": false}, "notes_on_the_results": {"notes": ["The parameters are for atoms at rest. Velocities are for the γ ray of 73 keV. The splitting has the sign of eQVzz, for the ground level's tabulated quadrupole moment Q of +751 mb (Stone, IAEA, INDC(NDS)-0833, 2021). A site's number counts its element's sites in the structure's order.", "At Ir1 the calculation gives a contact hyperfine field of −10.5 T, counted as positive along the crystal's net spin moment.", "At Ir2 the calculation gives a contact hyperfine field of −10.2 T, counted as positive along the crystal's net spin moment.", "By Löwdin's projections in the DFT code, Ir1's d orbitals hold 7.92 electrons, and dxy + dx²−y² − (dxz + dyz)/2 − dz² is −0.03, with z along the axis of Vzz; Ir2's d orbitals hold 7.92 electrons, and dxy + dx²−y² − (dxz + dyz)/2 − dz² is +0.01, with z along the axis of Vzz. These counts move charge from anions to cations, so they compare only between sites with like neighbours, and to about 0.03 electron. A positive imbalance makes Vzz more positive, but uneven p orbitals, which aren't counted, often outweigh it.", "The isomer shift is against Ir metal, from the density at the nucleus by a straight line that is fitted to the measured shifts of 7 sites. So few sites make the known error itself unsure, and five of them are complex ions, which we calculated in salts of our own choice.", "The remaining notes are on the crystal's structure and ground state.", "The magnetic order is undecided, since the lowest states are too close to rank with confidence. DFT often gives a metal weak moments that the real one lacks, so this one's may not be real."]}, "run_times": {"this_property": ["r²SCAN single point with electric field gradients (8 atoms, 3,388 k-points, spin-polarised): 2.5 min on 16 vCPUs (Intel Xeon).", "r²SCAN single point with electric field gradients on a coarser k-mesh as a check (8 atoms, 1,600 k-points, spin-polarised): 96 s on 16 vCPUs (Intel Xeon).", "r²SCAN single point (8 atoms, 1,000 k-points, spin-polarised): 36 s on 16 vCPUs (AMD EPYC).", "Together these used 76 vCPU-minutes."]}}